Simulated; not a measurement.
{"formula": "ZrIr3B2", "space_group": "P6/mmm", "property": "orbital make-up of the electronic states", "method": {"name": "r²SCAN, with Löwdin's projections of the states", "program": "our DFT code", "known_error": "In our tests on 61 crystals, our DFT code and VASP agreed within 0.05 eV on a centre and 1 point on a share nine times in ten, but another choice of orbitals often changes a share by 10 to 60% of itself, and typically moves a centre by 0.1 eV, or by 0.3 for an early metal's d and 0.7 for a metal's p."}, "notes": ["Our DFT code projects the states on free atoms' orbitals, made orthogonal by Löwdin's method, and our own script averages over energy, so counts and shares are approximate.", "A shell's centre is the mean energy of the middle 80% of its filled states, over all its element's atoms, and its marks are the means around their 10% and 90% points. Its count includes its share of the bonds, so a formally empty shell has one too.", "Energies are from the Fermi level, and states are counted down to −12 eV, or −17 for Zr 4d and B 2p. A shell may have gaps between its marks, so its centre is a mean and needn't be a level. Weight in a distant band can pull a mark far out, and the centre too.", "Densities of states are of both spins, and are converged to about 5%, except beside narrow peaks and in dips. Those at the Fermi level are averaged over about 0.1 eV, so beside a steep edge they take in its tail.", "The rest of the states lies in shells that aren't named, such as most elements' outer s, or in no orbital, as between the atoms. Most metals' empty p shells aren't projected on, so their neighbours' counts and shares take in part of that weight.", "These states are calculated without spin–orbit coupling, which would split Ir 5d."], "caution": "The crystal's structure or ground state is in some doubt; see the notes after the results.", "values": {"filled_shells": {"Zr 4d": {"electrons_per_atom": 2.9, "centre_eV": -2.82, "lower_mark_eV": -6.4, "upper_mark_eV": -0.5}, "Ir 5d": {"electrons_per_atom": 7.8, "centre_eV": -4.17, "lower_mark_eV": -7.5, "upper_mark_eV": -1.5}, "B 2p": {"electrons_per_atom": 2.6, "centre_eV": -5.61, "lower_mark_eV": -8.5, "upper_mark_eV": -2.0}}, "states_at_the_fermi_level_per_eV_per_atom": 0.35, "mean_states_per_eV_per_atom_in_ranges_from_the_fermi_level": {"−1.5 to 0 eV": 0.41, "−0.3 to 0 eV": 0.32, "0 to 0.3 eV": 0.34, "0 to 1.5 eV": 0.49}, "shares_at_the_fermi_level_percent": {"Ir 5d": 54, "Zr 4d": 23, "B 2p": 12, "the rest": 11}, "states_at_the_fermi_level_per_eV_per_atom_of_its_element": {"Zr 4d": 0.49, "Ir 5d": 0.38, "B 2p": 0.12}}, "structure": {"cell": {"a": 5.425, "c": 3.041}, "sites": [["Zr", "1a", 0, 0, 0], ["Ir", "3g", 0.5, 0, 0.5], ["B", "2c", "1/3", "2/3", 0]], "relaxed_in": "r²SCAN", "starting_structure": "a calculated one from the Alexandria database"}, "ground_state": {"method": "r²SCAN", "program": "our DFT code", "energy_above_hull_meV_per_atom": 63, "magnetic_order": "none"}, "notes_on_the_results": {"notes": ["Within 1.5 eV of the Fermi level the density of states, per eV and atom and averaged over about 0.1 eV, is highest (0.93) at +1.25 eV. Within 1.5 eV of the Fermi level it is lowest (0.31) at +0.40 eV.", "The remaining notes are on the crystal's structure and ground state.", "Another structure of this formula, one built by analogy in space group R-3m, lies 19 meV per atom below the crystal."]}, "run_times": {"this_property": ["Our DFT code, r²SCAN single point with density of states (6 atoms, 768 k-points, 4,312-point k-mesh for the density of states): 22 s on 4 vCPUs (AMD EPYC)."]}}